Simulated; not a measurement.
{"formula": "CaBiO3", "space_group": "Pnma", "property": "optical response and colour of a metal", "method": {"name": "r²SCAN", "program": "dft", "known_error": "In our tests on 21 metals, its reflectance near 633 nm missed the measured one by 4 percentage points in the median, but by 19 to 28 in copper, TiN and AuAl₂, and in an earlier test by 38 in VN."}, "notes": ["The spectrum is that of independent particles, without local fields or spin–orbit coupling. The free electrons' damping isn't calculated, but taken as 0.1 eV. The transitions between bands are smeared by 0.1 eV, and their lifetimes, which would smooth peaks and dips, are left out.", "A reflectance is a flat surface's at normal incidence, and the colour is that of its mirror reflection in daylight. They and ε are means over polarisations. The film is free-standing and has that mean ε, and the sunlight is AM1.5G. The sphere is far smaller than the wavelength, and a value for a range is a mean over photon energy. The dip is the lowest clear local minimum from 390 to 750 nm, and its place is only rough.", "The lowest plasmon is taken as the first energy at which ε₁ rises through zero with an ε₂ under 2, or under 5 if that zero is sharp. The strongest peak of energy loss can lie far higher."], "caution": "Some of these results are doubtful; see the notes after them.", "structure": {"cell": {"a": 5.975, "b": 8.622, "c": 5.752}, "sites": [["Ca", "4a", 0, 0, 0], ["Bi", "4c", 0.0279, 0.25, 0.4923], ["O", "4c", 0.3896, 0.25, 0.6687], ["O", "8d", 0.1698, 0.5824, 0.6645]], "relaxed_in": "r²SCAN", "starting_structure": "a calculated one from the Materials Project"}, "values": {"unscreened_plasma_energy_of_free_electrons_eV": 1.76, "least_unscreened_plasma_energy_over_polarisations_eV": 0.49, "polarisation_of_plasmon_and_onset": "along a", "lowest_plasmon_eV": 1.21, "interband_onset_eV": null, "width_of_clear_window_above_plasmon_eV": 0.11, "reflectance_percent": {"450 nm": 14, "550 nm": 18, "633 nm": 18, "650 nm": 17}, "permittivity_at_633_nm": {"ε1": 4.2, "ε2": 2.9}, "dip_in_reflectance": {"wavelength_nm": 420, "reflectance_percent": 9}, "interband_ε2": {"0.5 eV": 5.2, "0.75 eV": 7.3, "1 eV": 7.1, "1.25 eV": 3.6, "1.5 eV": 1.8, "2 eV": 3.0, "3 eV": 1.3, "5 eV": 2.9}, "colour_CIELAB": {"L*": 50, "a*": -2, "b*": 7, "C*": 7}, "sunlight_absorbed_by_an_opaque_piece_percent": 75, "daylight_through_a_10_nm_film_percent": 73, "width_of_hyperbolic_range_eV": 0.82, "absorption_of_a_small_sphere_in_water_um2_per_um3": {"400 to 700 nm": 13, "700 to 1350 nm": 13}, "mean_interband_ε2_from_800_to_2500_nm": 5.3}, "ground_state": {"method": "r²SCAN", "program": "dft", "energy_above_hull_meV_per_atom": 132, "magnetic_order": "none"}, "notes_on_the_results": {"notes": ["The free electrons' plasma energy is 1.76 eV (2.9 along a, 0.5 along b and 0.6 along c). The plasmon is given for light polarised along a, where the crystal conducts best. With the transitions between bands, the lowest plasmon lies at 1.21 eV, where that polarisation's ε₁ rises through zero and ε₂, with the free electrons' part, is 1.3. By axis, the lowest plasmons are: 1.21 eV along a, none under 8 eV (a zero at 0.18 eV is too damped) along b and none under 8 eV (a zero at 1.57 eV is too damped) along c.", "Up to 8 eV, the mean ε₂ of the transitions between bands has local peaks of 10 at 0.9 eV, 3.4 at 2.5 eV, 2.7 at 3.5 eV and 5.5 at 6.9 eV. For light polarised along a, the ε₂ of the transitions between bands is already over 1 at 0.3 eV, the lowest energy that is looked at, so no onset is given. But it falls under 1 higher up. Counting only energies below 5 eV, it stays there longest from 0.54 eV, and that stretch ends at 1.32 eV. It stays under 1 from the plasmon up to 1.32 eV, which is a clear window of 0.11 eV.", "At 633 nm, by axis, ε is 3.8 + 5.9i along a, 5.6 + 1.1i along b and 3.0 + 1.9i along c. Depending on the polarisation, it reflects 26% along a, 17% along b and 11% along c, a contrast of 15 points.", "Between 0.5 and 5 eV, a small sphere of it in water absorbs with its most prominent peak at 1.01 eV, where its cross-section for each volume is 27 μm² per μm³ and ε is −3.3 + 1.4i for the polarisation that absorbs most. The sphere's plasmon needs ε₁ near −3.5 and a small ε₂.", "From 0.3 eV, the lowest energy that is looked at, to 1.12 eV the crystal is hyperbolic: ε₁ is negative for one polarisation and positive for another, and in both larger in size than ε₂. The loss matters least at 0.67 eV, where ε is −16 + 3.4i along a, 5.1 + 0.36i along b and 17 + 17i along c. Its upper end is set by the negative ε₁, and just beyond it ε is −1.2 + 1.3i along a.", "Its free electrons move almost only along one direction. Such a metal often opens a gap by a Peierls distortion, which needs a larger cell or less symmetry than the relaxation allows.", "The remaining notes are on the crystal's structure and ground state.", "The crystal lies 132 meV per atom above another structure of this formula, one from OQMD in space group R3.", "The ground state's bands, in r²SCAN, touch or overlap only slightly, and that functional can close a real gap."]}, "run_times": {"this_property": ["r²SCAN single point with independent-particle optics (20 atoms, 192 k-points, 48-point k-mesh for the optics, 199 bands, k·p interpolation between the k-points): 2.3 min on 16 vCPUs (Intel Xeon)."]}}